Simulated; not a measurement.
{"material": "amorphous SiO₂/largely crystalline HfO₂ with an oxide layer of 50% Dy and 50% Lu", "family": "dipole layers between amorphous silica and largely crystalline hafnia", "design": {"dopant": "Lu", "codopant": "Dy", "share": 50}, "added_cations_1e14_per_cm2": {"Dy": 3.63, "Lu": 3.63}, "method": "Learned potentials made this structure. NEP89 quenched the two films, and PET-MAD relaxed them, and then, with every mass set to 25 u, melted the middle of the stack at 5000 K, held it at 3200 K for 4.5 ps, cooled it to 1400 K in 9 ps and then to 100 K, and relaxed it. r²SCAN in our DFT code at 500 eV (PAW, Γ point, dipole correction) then relaxed it for up to 12 steps, towards 0.12 eV/Å. Atoms tagged 0 stayed where the potentials put them, and those tagged 2 moved as one body. The undoped stacks' and crystalline oxides' values were calculated beforehand in our DFT code, with the same PAW files. A threshold shift is the vacuum step of a blank, which is the same stack with a layer of HfO₂, less this stack's. The learned potential is poor for open 4f shells, so it melted Y in place of Dy, and only the DFT relaxation tells the two apart. There Dy is trivalent, with its 4f electrons held in the core, so their levels are left out of the gap.", "check_against_measurements": "This method missed its check: for six elements, differences between mean shifts were 0.32 V off, where 0.25 was allowed and predicting no change gives 0.44. That supports a large change's direction, and not its size. The other quantities are unchecked. Measured with Dy alone, in other stacks: about −0.25 V from a 1 nm cap, of which an unknown share reached the interface (Van Elshocht et al., Journal of Vacuum Science and Technology B 27, 209, 2009). No measured shift was compared for Lu.", "limits": "There is no silicon channel, gate metal or fixed charge, and the layer was put at the interface by hand. The potentials have no explicit long-range electrostatics. PET-MAD's energies favour large dipoles more than r²SCAN's do, so it probably exaggerates differences between layers. The slab's free faces can set its gap. The melt's height is fixed by an assumed volume for each oxide, which the added thickness mostly repeats.", "note": "This is one small glass. Its step scatters from glass to glass by 0.6 to 1.2 V, depending on the layer, so only the mean of many is a prediction. A state's shares are as our DFT code divides it among the atoms, and another division would give other shares.", "caution": "Some of these results are doubtful; see the notes after them.", "zero_of_the_shifts": "The blank only adds HfO₂ to HfO₂, which should shift nothing, yet its vacuum step lies 0.26 ± 0.05 V from that of the stack with no layer, for an unknown cause. So the zero of these shifts is unsure by about that much, and those from the blank were mostly more negative than the measured ones.", "threshold_shift_of_all_cells_V": {"mean": -0.386, "standard_error": 0.072, "cells": 128, "mean_from_the_stack_with_no_layer": -0.121}, "r2SCAN": {"vacuum_step_hafnia_less_silica_eV": -0.561, "slab_gap_eV": 3.793, "highest_filled_state_shares": {"Si": 0.0, "O": 0.96, "Hf": 0.04, "Lu": 0.0, "Dy": 0.0}, "lowest_empty_state_shares": {"Si": 0.04, "O": 0.62, "Hf": 0.16, "Lu": 0.05, "Dy": 0.12}, "threshold_shift_V": -1.066, "largest_force_left_eV_per_angstrom": 0.105, "dopants": {"Dy": {"effective_coordination_number": 5.12, "oxygen_bond_angstrom": 2.271, "share_of_its_oxygens_on_Si": 0.56, "share_of_its_oxygens_on_Hf": 0.44}, "Lu": {"effective_coordination_number": 4.5, "oxygen_bond_angstrom": 2.153, "share_of_its_oxygens_on_Si": 0.61, "share_of_its_oxygens_on_Hf": 0.33}}, "Si_O_Si_bridges": 39, "oxygens_on_one_Si": 18, "O_O_bonds": 0}, "structure_from_the_learned_potentials": {"cell_angstrom": [10.5, 10.5, 29.0], "elements": "Si Si O O Si O O Si O Si Si Si O O O O Si Si O O O O Si O O O O O Si O Si O O O O O Si O Si O Si O O O O O O O O O Si O Si Si Si Si O Si O O O O O Si Si O O O O O O Si O O O O O O Hf O O O O O Hf O O Hf O Hf O O Hf O O O Hf Hf O Hf Hf O O Hf O O O O Hf Hf O Hf Hf Hf O O O O Hf O O O O O O O Hf O Hf Hf O O Hf O O O O Hf Hf Hf O Hf O O O Lu O O O O O Lu Lu Dy O Dy O Dy Dy O O O Lu O", "tags": "10011110111001011101001010100101101010011100011111101000111000010011101011221221211222222111112112122221121222212121111222111111212221212121112211111111111111111111", "positions_angstrom": [[8.112, 2.563, 11.34], [10.06, 7.42, 6.171], [2.42, 7.739, 7.309], [3.349, 8.069, 9.656], [2.96, 0.349, 11.975], [0.578, 3.437, 9.334], [7.662, 3.814, 10.446], [6.4, 3.985, 6.717], [5.536, 10.013, 10.317], [3.847, 2.298, 15.267], [5.392, 9.184, 11.692], [7.18, 6.887, 5.864], [9.618, 8.591, 7.222], [4.678, 3.119, 14.107], [2.889, 2.609, 8.233], [10.272, 1.23, 14.863], [0.359, 3.478, 10.957], [7.506, 4.999, 9.366], [6.654, 5.325, 5.774], [4.056, 1.52, 12.081], [2.307, 5.9, 5.513], [6.117, 7.909, 5.134], [5.187, 6.11, 11.03], [0.992, 3.598, 6.707], [4.248, 3.994, 9.851], [8.722, 7.001, 5.305], [10.153, 4.881, 11.419], [6.251, 1.048, 8.281], [8.091, 9.01, 7.587], [5.447, 5.074, 12.242], [3.432, 8.661, 8.159], [2.108, 0.362, 10.589], [3.937, 9.543, 12.382], [0.709, 1.144, 8.155], [9.727, 2.338, 11.336], [4.889, 4.062, 7.287], [9.941, 6.258, 10.603], [2.571, 5.163, 7.988], [4.986, 8.916, 5.759], [0.395, 9.43, 9.42], [1.479, 0.011, 9.037], [9.844, 9.699, 13.376], [0.806, 8.001, 5.267], [0.138, 6.085, 6.932], [6.625, 2.439, 6.136], [9.39, 7.481, 11.563], [7.472, 1.19, 10.68], [7.473, 2.698, 12.808], [1.738, 0.288, 13.093], [8.808, 5.975, 9.465], [2.362, 7.188, 10.641], [2.778, 10.134, 8.152], [0.537, 10.496, 14.143], [1.266, 2.675, 8.042], [3.678, 4.028, 8.353], [6.469, 0.862, 6.656], [3.504, 6.083, 11.088], [1.772, 8.517, 16.382], [1.115, 9.66, 15.433], [7.447, 4.266, 7.916], [7.717, 10.283, 6.6], [4.834, 8.659, 7.365], [3.55, 8.438, 5.072], [6.792, 0.236, 9.569], [1.484, 5.181, 6.762], [7.299, 7.582, 7.35], [1.71, 3.306, 11.771], [7.823, 9.563, 9.097], [6.156, 5.858, 9.745], [5.354, 0.035, 5.731], [0.954, 6.608, 10.008], [2.321, 7.546, 5.694], [6.453, 9.7, 12.828], [6.71, 2.496, 18.019], [3.649, 4.386, 23.877], [6.094, 7.881, 23.924], [4.965, 0.6, 19.049], [6.414, 6.129, 22.112], [7.531, 0.881, 22.392], [2.244, 8.036, 20.297], [3.693, 6.126, 21.916], [10.431, 4.554, 16.077], [7.647, 10.221, 17.807], [8.948, 9.628, 21.915], [7.532, 4.38, 22.398], [8.902, 7.881, 23.873], [3.648, 0.882, 23.867], [2.283, 7.878, 22.394], [6.089, 0.876, 23.917], [8.926, 6.04, 16.116], [9.765, 1.204, 17.323], [4.326, 0.696, 15.067], [9.199, 0.44, 19.253], [2.622, 6.238, 18.331], [8.896, 0.883, 23.869], [4.712, 8.05, 19.651], [8.709, 10.41, 16.081], [10.196, 6.128, 23.501], [8.186, 6.704, 17.85], [2.283, 4.38, 22.398], [4.948, 9.626, 23.496], [6.413, 2.631, 22.11], [1.168, 9.629, 22.114], [3.964, 5.927, 19.739], [0.678, 7.322, 16.768], [6.093, 4.376, 23.928], [10.332, 6.061, 19.408], [8.942, 2.634, 21.916], [4.945, 6.127, 23.504], [2.279, 0.881, 22.396], [3.692, 2.637, 21.918], [8.424, 6.006, 19.788], [7.534, 7.878, 22.398], [1.652, 2.647, 19.749], [1.164, 6.128, 22.107], [7.516, 1.028, 20.269], [2.905, 7.691, 15.56], [7.564, 7.719, 20.234], [6.138, 2.52, 19.91], [8.9, 4.386, 23.874], [3.696, 9.626, 21.912], [1.162, 2.629, 22.107], [2.444, 0.856, 20.215], [1.648, 3.114, 17.812], [4.577, 2.503, 16.722], [10.365, 1.917, 19.754], [5.756, 0.753, 17.151], [7.079, 0.765, 15.403], [10.195, 9.628, 23.503], [0.853, 7.648, 18.929], [0.844, 7.876, 23.924], [0.839, 0.881, 23.925], [4.945, 2.629, 23.503], [2.373, 4.442, 20.332], [0.843, 4.377, 23.924], [7.414, 4.252, 20.212], [3.652, 7.88, 23.866], [0.468, 2.627, 16.32], [10.194, 2.629, 23.501], [3.528, 9.644, 19.678], [5.616, 6.053, 18.442], [5.666, 4.304, 17.415], [6.419, 9.627, 22.104], [8.942, 6.131, 21.915], [8.657, 8.47, 15.598], [3.725, 3.635, 11.807], [4.756, 3.918, 19.314], [5.642, 7.615, 11.502], [2.286, 9.106, 17.827], [5.312, 9.284, 16.855], [5.963, 7.415, 14.361], [6.473, 8.092, 18.389], [0.204, 9.16, 11.427], [2.328, 5.481, 16.434], [2.261, 2.672, 15.284], [6.017, 1.334, 13.451], [1.858, 8.065, 11.877], [6.122, 5.259, 14.337], [8.036, 8.061, 13.502], [8.322, 6.067, 14.247], [10.142, 9.205, 19.074], [4.44, 5.089, 16.015], [4.597, 8.835, 14.926], [7.286, 4.773, 16.266]]}, "structure_after_r2SCAN": {"cell_angstrom": [10.5, 10.5, 29.0], "elements": "Si Si O O Si O O Si O Si Si Si O O O O Si Si O O O O Si O O O O O Si O Si O O O O O Si O Si O Si O O O O O O O O O Si O Si Si Si Si O Si O O O O O Si Si O O O O O O Si O O O O O O Hf O O O O O Hf O O Hf O Hf O O Hf O O O Hf Hf O Hf Hf O O Hf O O O O Hf Hf O Hf Hf Hf O O O O Hf O O O O O O O Hf O Hf Hf O O Hf O O O O Hf Hf Hf O Hf O O O Lu O O O O O Lu Lu Dy O Dy O Dy Dy O O O Lu O", "tags": "10011110111001011101001010100101101010011100011111101000111000010011101011221221211222222111112112122221121222212121111222111111212221212121112211111111111111111111", "positions_angstrom": [[8.116, 2.573, 11.339], [10.06, 7.42, 6.171], [2.42, 7.739, 7.309], [3.346, 8.047, 9.646], [2.998, 0.302, 11.903], [0.587, 3.442, 9.328], [7.668, 3.793, 10.413], [6.4, 3.985, 6.717], [5.551, 9.94, 10.26], [3.948, 2.201, 15.151], [5.376, 9.095, 11.623], [7.18, 6.887, 5.864], [9.618, 8.591, 7.222], [4.755, 3.035, 13.976], [2.889, 2.609, 8.233], [10.347, 1.285, 14.748], [0.371, 3.439, 10.949], [7.515, 4.99, 9.353], [6.654, 5.325, 5.774], [4.123, 1.444, 11.966], [2.307, 5.9, 5.513], [6.117, 7.909, 5.134], [5.153, 6.031, 10.945], [0.992, 3.598, 6.707], [4.264, 4.008, 9.841], [8.722, 7.001, 5.305], [10.187, 4.85, 11.413], [6.251, 1.048, 8.281], [8.091, 9.01, 7.587], [5.451, 5.005, 12.148], [3.432, 8.661, 8.159], [2.103, 0.359, 10.549], [3.914, 9.46, 12.266], [0.709, 1.144, 8.155], [9.72, 2.303, 11.282], [4.889, 4.062, 7.287], [9.962, 6.22, 10.586], [2.571, 5.163, 7.988], [4.986, 8.916, 5.759], [0.411, 9.397, 9.396], [1.471, 0.002, 9.024], [9.881, 9.705, 13.362], [0.806, 8.001, 5.267], [0.138, 6.085, 6.932], [6.625, 2.439, 6.136], [9.409, 7.436, 11.544], [7.387, 1.183, 10.757], [7.512, 2.78, 12.81], [1.801, 0.261, 13.035], [8.828, 5.942, 9.453], [2.352, 7.152, 10.614], [2.778, 10.134, 8.152], [0.596, 10.527, 14.078], [1.266, 2.675, 8.042], [3.678, 4.028, 8.353], [6.469, 0.862, 6.656], [3.473, 6.039, 11.057], [1.898, 8.569, 16.283], [1.128, 9.705, 15.398], [7.447, 4.266, 7.916], [7.717, 10.283, 6.6], [4.834, 8.659, 7.365], [3.55, 8.438, 5.072], [6.786, 0.234, 9.574], [1.484, 5.181, 6.762], [7.299, 7.582, 7.35], [1.72, 3.229, 11.76], [7.856, 9.594, 9.095], [6.159, 5.838, 9.676], [5.354, 0.035, 5.731], [0.954, 6.576, 9.962], [2.321, 7.546, 5.694], [6.412, 9.586, 12.793], [6.839, 2.518, 17.9], [3.845, 4.455, 23.775], [6.29, 7.95, 23.823], [5.129, 0.477, 18.882], [6.61, 6.198, 22.01], [7.726, 0.95, 22.29], [2.42, 8.048, 20.192], [3.889, 6.194, 21.814], [10.546, 4.566, 16.008], [7.822, 10.229, 17.708], [9.143, 9.697, 21.814], [7.727, 4.449, 22.296], [9.097, 7.95, 23.771], [3.844, 0.95, 23.766], [2.478, 7.947, 22.292], [6.285, 0.945, 23.815], [8.987, 5.966, 16.009], [9.914, 1.189, 17.215], [4.437, 0.622, 14.89], [9.372, 0.465, 19.15], [2.762, 6.276, 18.198], [9.091, 0.952, 23.767], [4.876, 8.059, 19.556], [8.866, 10.346, 15.977], [10.391, 6.197, 23.4], [8.293, 6.641, 17.764], [2.478, 4.449, 22.297], [5.143, 9.695, 23.394], [6.608, 2.7, 22.008], [1.363, 9.698, 22.012], [4.091, 5.987, 19.62], [0.83, 7.364, 16.68], [6.289, 4.445, 23.826], [10.525, 6.1, 19.298], [9.137, 2.703, 21.814], [5.14, 6.196, 23.402], [2.475, 0.95, 22.295], [3.888, 2.706, 21.816], [8.636, 6.075, 19.701], [7.73, 7.947, 22.296], [1.836, 2.693, 19.643], [1.359, 6.197, 22.005], [7.697, 1.098, 20.155], [3.007, 7.755, 15.419], [7.746, 7.773, 20.116], [6.403, 2.666, 19.822], [9.095, 4.455, 23.772], [3.891, 9.695, 21.81], [1.358, 2.698, 22.005], [2.65, 0.918, 20.106], [1.795, 3.154, 17.702], [4.723, 2.422, 16.579], [10.553, 1.935, 19.637], [5.944, 0.724, 17.067], [7.251, 0.689, 15.253], [10.39, 9.697, 23.401], [1.034, 7.685, 18.814], [1.04, 7.945, 23.822], [1.034, 0.95, 23.824], [5.14, 2.698, 23.401], [2.547, 4.503, 20.22], [1.038, 4.446, 23.822], [7.602, 4.321, 20.098], [3.847, 7.948, 23.764], [0.589, 2.621, 16.242], [10.389, 2.698, 23.399], [3.699, 9.672, 19.596], [5.664, 6.082, 18.236], [5.718, 4.294, 17.28], [6.614, 9.696, 22.002], [9.137, 6.2, 21.814], [8.723, 8.375, 15.535], [3.753, 3.552, 11.813], [4.923, 3.948, 19.214], [5.609, 7.535, 11.424], [2.452, 9.155, 17.708], [5.531, 9.252, 16.694], [6.061, 7.278, 14.27], [6.607, 8.069, 18.268], [0.199, 9.132, 11.411], [2.397, 5.526, 16.314], [2.364, 2.542, 15.186], [6.13, 1.264, 13.351], [1.83, 8.0, 11.862], [6.235, 5.125, 14.201], [8.07, 7.979, 13.472], [8.407, 5.975, 14.128], [10.318, 9.233, 18.966], [4.487, 5.017, 15.853], [4.767, 8.798, 14.813], [7.358, 4.73, 16.161]]}, "notes_on_the_results": {"known_limit": "Where our DFT code holds a lanthanide's 4f shell in the core, it uses pslibrary's PAW files with an added f projector. That projector was set by agreement with VASP, so a repeat in VASP isn't wholly independent. "}, "run_times": ["melt and quench of 2 cells with the learned potential PET-MAD, 64 runs (164 atoms): 3,044 to 5,144 s each on 4 vCPUs (AMD EPYC).", "r²SCAN relaxation in our DFT code, 128 runs (164 atoms): 127 to 1,263 s each on 16 vCPUs (AMD EPYC, Intel Xeon).", "HSE06 single point in our DFT code, 4 runs (164 atoms): 567 to 900 s each on 16 vCPUs (AMD EPYC)."]}